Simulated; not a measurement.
{"formula": "Bi3O4Cl", "space_group": "C2/c", "property": "the gap and the moments in a hybrid functional", "method": {"name": "a hybrid functional, starting from the crystal as relaxed in r²SCAN", "program": "dft", "settings": {"hybrid": "B3LYP"}, "run_in": "B3LYP", "as_run": ["The DFT code calculated the crystal as relaxed in r²SCAN, with no atom moved, in B3LYP, which has 20% exact exchange at every range, with parameters fitted to molecules."], "in_general": "Bands and any moments are made self-consistent in the hybrid from the ground state's magnetic order, with atoms held and without spin–orbit coupling. The less a crystal screens, the more exact exchange it needs. In our tests against 125 nonmagnetic solids' measured gaps, HSE06 was mostly nearer where PBE0 gave under 5 eV, which averaged 0.5 too wide. PBE0 was nearer above. Beyond 6.5 eV both fell short. The DFT code gives the levels and the moments, and our own scripts find the band edges among them.", "caveats": ["Spin–orbit coupling, which is left out, may narrow this gap. In our tests on 266 insulators with bismuth, pooled over methods from PBE and r²SCAN to hybrids and G₀W₀, it took 0.45 eV off the gap in the median, and up to 1.7."]}, "notes": ["The DFT code calculated the crystal as relaxed in r²SCAN, with no atom moved, in B3LYP, which has 20% exact exchange at every range, with parameters fitted to molecules."], "structure": {"cell": {"a": 19.452, "b": 5.692, "c": 5.73, "beta": 105.69}, "sites": [["Bi", "4e", 0, 0.704, 0.25], ["Bi", "8f", 0.1455, 0.2051, 0.4365], ["O", "8f", 0.0648, 0.4312, 0.4829], ["O", "8f", 0.0927, 0.039, 0.1082], ["Cl", "4c", 0.25, 0.25, 0]], "relaxed_in": "r²SCAN", "starting_structure": "a measured one from the Crystallography Open Database"}, "values": {"band_gap_by_B3LYP_in_eV": 4.05}, "notes_on_the_results": {"notes": ["Band gap (B3LYP): 4.05 eV, indirect, from the zone-boundary point k = (0.5, 0.5, 0) to the zone-boundary point k = (1, 0, 0). The least direct gap is 4.08 eV, at the zone-boundary point k = (1, 0, 0). Spin–orbit coupling, which is left out, may narrow this gap. In our tests on 266 insulators with bismuth, pooled over methods from PBE and r²SCAN to hybrids and G₀W₀, it took 0.45 eV off the gap in the median, and up to 1.7. r²SCAN's own gap is 3.00 eV, and its least direct gap is 3.08 eV. Here k is in the reciprocal axes of the conventional cell."]}, "run_times": {"this_calculation": ["B3LYP single point with band energies (16 atoms, 20 k-points, bands at 5 k-points): 23 s on 16 vCPUs (AMD EPYC)."]}}